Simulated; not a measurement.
{"formula": "Zr3TiFe8", "space_group": "R3m", "property": "magnetocrystalline anisotropy and orbital moments", "method": {"name": "r²SCAN with spin–orbit coupling, in the projected form, by second variation, summed by tetrahedra, without the spins' canting", "program": "dft", "known_error": "On 20 ferromagnetic metals in our tests, given their measured structures and orders, it had the measured easy direction for 16 and the anisotropy constant within a factor of two for 10, but another order can reverse its sign. r²SCAN has no unique form for spins that can tilt. On 60 random magnets with small cells, in the DFT code but with smearing, older PAW data and coarser k-meshes, the spin–orbit part in its multicollinear form, which we trust less, differed from the projected form's by a median of 21%, and had the other sign for 6."}, "notes": ["In the calculated order, spins are parallel out to 2.50 Å, and opposed in all of the Fe3–Ti pairs at 2.89 Å and in all of the Fe4–Ti pairs at 2.91 Å. An element's sites are numbered as they come in the structure. The real crystal's pattern can be another.", "The anisotropy is for 0 K, and includes the dipolar energy. We haven't tested the orbital moments against measurements.", "The remaining notes are on the crystal's structure and ground state.", "r²SCAN puts the magnetic metals Cr, Fe and Co too low in energy beside many of their compounds, so one that has been made can seem unstable, most of all where that element is among its competing phases.", "r²SCAN can give a metal moments that are too large, or that the real one lacks, and can choose the wrong order."], "caution": "Some of these results are doubtful; see the notes after them.", "values": {"anisotropy_constant_MJ_per_m3": 0.034, "anisotropy_energy_meV_per_magnetic_atom": 0.0041, "easy_axis": "c", "direction_is_clear_of_the_k_point_error": false, "spin_magnetisation_T": 0.94, "orbital_moments_μB": {"spins along c": {"Zr1": -0.013, "Zr2": -0.016, "Zr3": -0.018, "Ti": -0.023, "Fe1": 0.041, "Fe2": 0.044, "Fe3": 0.044, "Fe4": 0.043}, "spins along a": {"Zr1": -0.015, "Zr2": -0.018, "Zr3": -0.016, "Ti": -0.022, "Fe1": 0.044, "Fe2": 0.044, "Fe3": 0.043, "Fe4": 0.043}}}, "structure": {"cell": {"a": 4.975, "c": 24.377}, "sites": [["Zr", "3a", 0, 0, 0], ["Zr", "3a", 0, 0, 0.1263], ["Zr", "3a", 0, 0, 0.5036], ["Ti", "3a", 0, 0, 0.6271], ["Fe", "3a", 0, 0, 0.3139], ["Fe", "3a", 0, 0, 0.8142], ["Fe", "9b", 0.167, 0.833, 0.3966], ["Fe", "9b", 0.1668, 0.8332, 0.8983]], "relaxed_in": "r²SCAN", "starting_structure": "a calculated one from the Materials Project"}, "ground_state": {"method": "r²SCAN", "program": "dft", "energy_above_hull_meV_per_atom": 2, "magnetic_order": "ferrimagnetic"}, "notes_on_the_results": {"notes": ["Spin–orbit coupling is added to the collinear state by second variation. In r²SCAN the spin moments within atomic spheres are Zr1 −0.64, Zr2 −0.69, Zr3 −0.67, Ti −1.27, Fe1 2.53, Fe2 2.50, Fe3 2.51, Fe4 2.53 μB. The magnetic atoms are taken to be those of Ti, Fe1, Fe2, Fe3 and Fe4.", "The easy axis comes out as c. Spins at right angles to it, along a, cost 0.0041 meV per magnetic atom more, so K = 0.0343 MJ/m³, to within about 0.0310 from the k-points and how they are summed. K is too near its error, so which direction is easier isn't settled.", "In meV per magnetic atom, the energy along a less that along c is made of +0.0041 from spin–orbit coupling in second variation with smearing, +0.0001 from removing the smearing and +0.0000 from the dipolar fields between the atoms (without a sample's shape). Half the change in each element's spin–orbit energy is Zr +0.0049, Ti −0.0016, Fe +0.0007. That splits what two elements cause together equally between them, and would add up to the first part if second order were exact.", "Orbital moments are means over a site's atoms, projected on orthogonalised (Löwdin) atomic orbitals, in second variation, and positive where parallel to the atom's spin.", "The anisotropy field 2|K|/M would be 0.092 T and the hardness 0.22, but no field, magnetic hardness or energy product is given as a value, since K's sign isn't settled.", "The dipolar part is summed over the spin density of the run without spin–orbit coupling. It leaves out each atom's field on itself, taking an atom to be all the points that lie nearest to it.", "In its projected form, r²SCAN sees the spin density only along the direction that is being tested, so a tilt of the spins away from that direction has no exchange field. Symmetry lets the spins cant when they lie along some of these directions. The projected form leaves out the energy of that canting, which can exceed the whole anisotropy, and reverse its sign.", "The finest k-mesh has 2,048 points. The directions' energies are summed on it by tetrahedra, which have no smearing but converge more slowly with the k-mesh. The density, the spin and orbital moments and the elements' shares have a Gaussian smearing of 0.1 eV. The PAW data and the cutoff, of 561 eV, are the defaults of the DFT code."]}, "run_times": {"this_property": ["r²SCAN single point (12 atoms, 256 k-points, spin-polarised): 1.7 min on 4 vCPUs (Intel Xeon).", "NumPy and SciPy, dipolar sum over the spin density: 16 s on 4 vCPUs (Intel Xeon).", "r²SCAN single point with force-theorem magnetic anisotropy, continued from the converged state (12 atoms, 256 k-points, 2,048-point k-mesh for the non-self-consistent bands, spin-polarised): 17 min on 4 vCPUs (Intel Xeon).", "Together these used 78 vCPU-minutes."]}}